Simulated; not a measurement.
{"formula": "Ce2In", "space_group": "P6_3/mmc", "property": "relaxed structure and formation energy", "method": {"name": "r²SCAN", "program": "dft", "known_error": "On alloys and other crystals with few anions or none in our tests, it missed measured formation enthalpies by 0.05 eV per atom and volumes by 1.5% on average."}, "notes": ["A learned potential took the relaxation's first steps, and DFT finished it. No distortion of lower symmetry was looked for, except any that an order of spins or orbitals brings, so the crystal may be unstable against one.", "The hull is built from a list of measured and predicted phases of these elements, in the same method. Most of those were relaxed by a learned potential and then loosely by DFT, which in a few left the potential's cell as it was.", "The states at the Fermi level are averaged over about 0.1 eV.", "A label such as Ce1 counts that element's sites, in the structure's order.", "The formation energy is relative to fcc Ce and tetragonal In.", "r²SCAN leaves the 4f electron of trivalent Ce at the Fermi level, which can make an insulator a metal. A partly filled 4f shell has several states in r²SCAN, and a calculation can end in one that is up to 0.1 eV per atom above the lowest.", "r²SCAN can give a metal moments that are too large, or that the real one lacks, and can choose the wrong order.", "The moment on Ce is the spin alone, without the orbital moment, which opposes the spin and is usually larger."], "caution": "Some of these results are doubtful; see the notes after them.", "values": {"formation_energy_eV_per_atom": -0.417, "energy_above_hull_meV_per_atom": 0, "cohesive_energy_eV_per_atom": 3.87, "band_gap_eV": 0.0, "states_at_fermi_level_per_eV_per_atom": 0.74, "unenhanced_sommerfeld_coefficient_mJ_per_K2_per_mol_of_atoms": 1.75, "density_g_per_cm3": 7.2, "volume_Å3_per_atom": 30.36, "magnetic_order": "ferromagnetic", "kind_of_order_is_decided_in_this_method": false, "net_moment_μB_per_formula_unit": 3.04, "dimensions_of_bonding": 3, "is_polar": false, "nearest_neighbours_Å": {"Ce–In": 3.22, "Ce–Ce": 3.38}, "neighbours": {"Ce1": "8 Ce (2 at 3.38 and 6 at 3.64 Å) and 6 In at 3.64 Å", "Ce2": "5 In (3 at 3.22 and 2 at 3.38 Å) and 6 Ce at 3.64 Å", "In": "11 Ce (3 at 3.22, 2 at 3.38 and 6 at 3.64 Å)"}, "lowest_mixture_of_other_formulas": [{"formula": "Ce3In", "space_group": "Pm-3m", "share_of_atoms": 0.667, "formation_energy_eV_per_atom": -0.34, "structure_is_from": "the Materials Project"}, {"formula": "CeIn", "space_group": "Cmmm", "share_of_atoms": 0.333, "formation_energy_eV_per_atom": -0.544, "structure_is_by_analogy": true}], "energy_above_that_mixture_meV_per_atom": -9}, "structure": {"cell": {"a": 5.582, "c": 6.751}, "sites": [["Ce", "2a", 0, 0, 0], ["Ce", "2c", "1/3", "2/3", 0.25], ["In", "2d", "1/3", "2/3", 0.75]], "relaxed_in": "r²SCAN", "before_relaxation": {"source": "a calculated one from the Materials Project", "space_group": "P6_3/mmc", "cell": {"a": 5.559, "c": 6.737}, "sites": [["Ce", "2a", 0, 0, 0], ["Ce", "2c", "1/3", "2/3", 0.25], ["In", "2d", "1/3", "2/3", 0.75]]}}, "notes_on_the_results": {"notes": ["Learned potentials relaxed some other structures of this formula and put them higher, and DFT didn't calculate them. The nearest is in space group I4/mcm, and is estimated to lie about 150 meV per atom higher.", "The relaxed crystal is itself among the listed phases, one from the Materials Project, and the Materials Project or the COD lists a sample in its space group.", "The magnetic order is undecided, since an order that lay near or below parallel spins in rougher runs has no final run on this structure.", "A distortion to a lower symmetry strains the crystal by up to 0.4% and shifts atoms by up to 0.03 Å, which is averaged out in the structure that is given."]}, "run_times": {"relaxation_and_ground_state": ["r²SCAN single point, 10 runs (6 atoms): from 18 s (294 k-points, light settings) to 6.0 min (294 k-points, spin-polarised, light settings) on 4 vCPUs (AMD EPYC), summing to 16 min.", "r²SCAN single point, 10 runs (spin-polarised): from 62 s (12 atoms, 144 k-points, light settings) to 42 min (24 atoms, 72 k-points, light settings) on 16 vCPUs (AMD EPYC), summing to 1.8 h.", "r²SCAN single point, 2 runs (24 atoms, spin-polarised): 74 min (140 k-points) and 2.2 h (288 k-points) on 32 vCPUs (Intel Xeon).", "r²SCAN relaxation, 5 runs (spin-polarised): from 66 s (6 atoms, 294 k-points, 7 steps) to 61 min (12 atoms, 240 k-points, 6 steps) on 16 vCPUs (AMD EPYC), summing to 2.3 h.", "r²SCAN relaxation, 4 runs (24 atoms, spin-polarised): from 53 min (60 k-points, 5 steps) to 2.4 h (140 k-points, 5 steps) on 32 vCPUs, summing to 6.6 h.", "r²SCAN relaxation, with its SCF unconverged, 5 runs (spin-polarised): from 3.6 min (12 atoms, 120 k-points) to 43 min (24 atoms, 288 k-points) on 16 vCPUs (AMD EPYC), summing to 89 min.", "r²SCAN single point, with its SCF unconverged (24 atoms, 288 k-points, spin-polarised): 31 min on 16 vCPUs (AMD EPYC).", "r²SCAN single point with band energies (6 atoms, 504 k-points, bands at 231 k-points, spin-polarised): 78 s on 16 vCPUs (AMD EPYC).", "Together these used 416 vCPU-hours."]}}